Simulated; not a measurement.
{"material": "amorphous SiO₂/largely crystalline HfO₂ with an oxide layer of Pm, at 3.6×10¹⁴ cations/cm²", "family": "thinner and thicker dipole layers between amorphous silica and largely crystalline hafnia", "design": {"dopant": "Pm", "codopant": null, "share": 50, "cations": 4}, "added_cations_1e14_per_cm2": {"Pm": 3.63}, "method": "Learned potentials made this structure. NEP89 quenched the two films, and PET-MAD relaxed them, and then, with every mass set to 25 u, melted the middle of the stack at 5000 K, held it at 3200 K for 4.5 ps, cooled it to 1400 K in 9 ps and then to 100 K, and relaxed it. r²SCAN in our DFT code at 500 eV (PAW, Γ point, dipole correction) then relaxed it for up to 12 steps, towards 0.12 eV/Å. Atoms tagged 0 stayed where the potentials put them, and those tagged 2 moved as one body. The undoped stacks' and crystalline oxides' values were calculated beforehand in our DFT code, with the same PAW files. A threshold shift is the vacuum step of a blank, which is the same stack with a layer of HfO₂, less this stack's. The learned potential is poor for open 4f shells, so it melted La in place of Pm, and only the DFT relaxation tells the two apart. There Pm is trivalent, with its 4f electrons held in the core, so their levels are left out of the gap. The blank's layer has as many cations as this one. What HSE06 adds to the blank is taken from a blank with eight. No cell was tested for whether bonds still join the silica to the hafnia.", "check_against_measurements": "At this dose the method failed its check. With La, Al and Y, mean shifts from the blank were 0.165 V off, where predicting no shift gives 0.166, though the three came out in the measured order. From the stack with no layer, which wasn't the check's zero, they were 0.05 V off. The measured values were interpolated or scaled from other doses, and the other elements and quantities are unchecked at this one. No measured shift was compared for Pm.", "limits": "There is no silicon channel, gate metal or fixed charge, and the layer was put at the interface by hand. The potentials have no explicit long-range electrostatics. PET-MAD's energies favour large dipoles more than r²SCAN's do, so it probably exaggerates differences between layers. The slab's free faces can set its gap. The melt's height is fixed by an assumed volume for each oxide, which the added thickness mostly repeats.", "note": "This is one small glass. Its step scatters from glass to glass by 0.6 to 1.2 V, depending on the layer, so only the mean of many is a prediction. A state's shares are as our DFT code divides it among the atoms, and another division would give other shares.", "caution": "Some of these results are doubtful; see the notes after them.", "zero_of_the_shifts": "The blank only adds HfO₂ to HfO₂, which should shift nothing, yet its vacuum step lies 0.21 ± 0.05 V from that of the stack with no layer, for an unknown cause. So the zero of these shifts is unsure by about that much, and those from the blank were mostly more negative than the measured ones.", "threshold_shift_of_all_cells_V": {"mean": -0.421, "standard_error": 0.082, "cells": 128, "mean_from_the_stack_with_no_layer": -0.207}, "r2SCAN": {"vacuum_step_hafnia_less_silica_eV": -1.01, "slab_gap_eV": 4.25, "highest_filled_state_shares": {"Si": 0.0, "O": 0.95, "Hf": 0.05, "Pm": 0.0}, "lowest_empty_state_shares": {"Si": 0.02, "O": 0.46, "Hf": 0.49, "Pm": 0.03}, "threshold_shift_V": 0.344, "largest_force_left_eV_per_angstrom": 0.519, "dopants": {"Pm": {"effective_coordination_number": 5.65, "oxygen_bond_angstrom": 2.375, "share_of_its_oxygens_on_Si": 0.6, "share_of_its_oxygens_on_Hf": 0.6}}, "Si_O_Si_bridges": 41, "oxygens_on_one_Si": 14, "O_O_bonds": 0}, "structure_from_the_learned_potentials": {"cell_angstrom": [10.5, 10.5, 28.0], "elements": "Si O Si O O O O O O Si O O Si O O O Si O O O Si O O O Si O O O O O Si O Si Si Si Si Si Si O O O O O Si Si O O O Si O O Si O Si Si O O Si O Si O O O O Si O O O O O Si O O O O Hf O O O O Hf O O Hf O Hf Hf O O O O O Hf O Hf O Hf O Hf Hf Hf O Hf O Hf O Hf O Hf O O Hf O O Hf O Hf O O O O O O Hf Hf Hf Hf O O O O Hf O O O O O O O O O Hf O O O O Pm Pm O Pm O O Pm O", "tags": "1101011001111011100000001111101011110001110010010010100110011011100100011222211212221212111121121112121222112221121122111211122112222222111122121111111111", "positions_angstrom": [[1.364, 7.863, 16.879], [7.365, 0.591, 13.815], [9.562, 9.841, 6.536], [8.599, 8.392, 14.274], [8.583, 8.67, 5.928], [9.963, 2.439, 12.019], [1.728, 3.264, 14.41], [3.155, 3.699, 8.092], [9.185, 4.072, 5.832], [1.478, 5.997, 12.509], [2.533, 10.343, 10.407], [0.305, 9.661, 11.524], [7.668, 7.707, 9.744], [2.905, 9.26, 7.824], [3.973, 8.214, 9.948], [3.836, 3.457, 12.653], [2.67, 9.023, 9.429], [1.441, 1.63, 7.527], [7.373, 2.01, 6.011], [2.531, 6.176, 7.541], [7.741, 3.559, 6.463], [5.068, 5.57, 7.821], [2.299, 7.861, 5.601], [6.284, 1.317, 8.283], [1.745, 10.484, 11.854], [0.734, 2.932, 9.699], [9.276, 7.836, 10.06], [1.957, 1.588, 12.346], [4.86, 5.204, 14.294], [8.574, 0.166, 7.553], [5.264, 3.953, 13.267], [7.752, 3.458, 8.118], [4.026, 6.938, 10.951], [7.204, 2.386, 9.166], [2.216, 3.155, 12.841], [5.887, 5.529, 15.535], [7.122, 0.737, 7.026], [2.515, 6.272, 5.924], [0.587, 4.054, 7.547], [2.307, 9.706, 13.158], [0.248, 6.928, 16.071], [3.759, 5.625, 9.968], [2.121, 0.061, 5.623], [1.067, 1.28, 5.958], [7.2, 4.664, 10.79], [4.037, 5.784, 5.447], [10.129, 0.573, 5.624], [1.358, 8.094, 9.744], [3.575, 5.255, 8.376], [0.416, 9.106, 7.048], [5.933, 1.729, 16.997], [7.108, 8.424, 6.627], [6.367, 3.381, 10.144], [5.492, 5.781, 6.261], [1.964, 9.177, 6.498], [6.985, 8.842, 10.626], [5.114, 7.243, 12.11], [1.657, 3.068, 8.263], [7.347, 8.009, 8.187], [9.748, 2.887, 10.514], [7.124, 6.178, 10.179], [6.373, 9.893, 6.468], [2.721, 6.877, 11.943], [0.236, 6.928, 11.978], [0.15, 8.159, 10.839], [0.985, 2.749, 5.249], [1.237, 5.369, 5.376], [8.589, 1.868, 9.862], [6.233, 7.219, 5.995], [6.572, 4.59, 5.935], [0.334, 4.105, 5.946], [6.477, 4.561, 12.29], [8.8, 4.289, 10.739], [2.413, 8.067, 20.93], [0.65, 3.134, 22.746], [4.162, 6.953, 21.217], [5.907, 5.547, 20.731], [0.683, 6.136, 19.072], [4.288, 1.485, 18.958], [7.666, 0.327, 22.682], [6.822, 8.3, 17.408], [4.158, 3.138, 22.744], [0.656, 0.324, 22.688], [4.155, 1.702, 21.219], [10.138, 0.852, 14.171], [0.662, 6.95, 21.224], [9.939, 10.035, 18.611], [7.653, 3.136, 22.741], [7.68, 1.642, 19.104], [7.382, 5.332, 14.954], [5.69, 7.068, 16.036], [0.809, 8.576, 18.235], [9.404, 4.286, 22.319], [8.028, 9.515, 18.531], [5.9, 5.246, 18.746], [2.4, 0.29, 20.734], [9.264, 5.787, 18.474], [10.464, 1.506, 18.642], [5.71, 0.901, 15.088], [2.403, 4.285, 22.319], [2.648, 5.428, 18.649], [5.905, 2.818, 20.924], [1.166, 4.892, 15.682], [4.154, 5.577, 22.685], [0.651, 1.7, 21.217], [4.168, 8.385, 22.745], [8.958, 2.638, 17.847], [2.102, 8.885, 15.869], [5.906, 4.287, 22.313], [7.661, 8.386, 22.743], [5.912, 8.07, 20.922], [8.985, 6.585, 15.07], [2.42, 3.95, 17.123], [9.404, 5.546, 20.738], [4.18, 2.739, 17.366], [5.954, 2.759, 14.109], [9.414, 9.538, 22.314], [9.415, 8.068, 20.93], [9.969, 4.899, 14.522], [4.932, 9.803, 14.146], [6.934, 9.901, 16.126], [0.666, 8.383, 22.751], [10.086, 10.143, 16.63], [6.038, 0.472, 18.623], [8.784, 10.335, 15.157], [7.657, 1.702, 21.213], [5.914, 9.535, 22.314], [8.57, 1.936, 16.079], [2.404, 6.554, 16.958], [5.909, 0.293, 20.731], [7.652, 5.579, 22.691], [7.661, 6.953, 21.218], [4.158, 0.327, 22.687], [2.403, 2.814, 20.934], [9.41, 0.293, 20.727], [2.398, 5.542, 20.735], [1.834, 6.082, 14.104], [5.315, 9.202, 18.205], [4.247, 4.076, 18.981], [4.283, 6.588, 19.039], [0.656, 5.575, 22.696], [2.413, 9.536, 22.319], [7.363, 6.804, 19.076], [9.404, 2.82, 20.925], [3.754, 1.563, 15.734], [1.5, 4.435, 12.065], [6.696, 8.96, 12.75], [3.562, 7.91, 14.224], [7.822, 4.305, 18.54], [8.708, 2.871, 13.794], [8.426, 6.919, 16.936], [5.472, 4.541, 16.782], [1.663, 0.619, 15.107], [10.101, 4.36, 17.245]]}, "structure_after_r2SCAN": {"cell_angstrom": [10.5, 10.5, 28.0], "elements": "Si O Si O O O O O O Si O O Si O O O Si O O O Si O O O Si O O O O O Si O Si Si Si Si Si Si O O O O O Si Si O O O Si O O Si O Si Si O O Si O Si O O O O Si O O O O O Si O O O O Hf O O O O Hf O O Hf O Hf Hf O O O O O Hf O Hf O Hf O Hf Hf Hf O Hf O Hf O Hf O Hf O O Hf O O Hf O Hf O O O O O O Hf Hf Hf Hf O O O O Hf O O O O O O O O O Hf O O O O Pm Pm O Pm O O Pm O", "tags": "1101011001111011100000001111101011110001110010010010100110011011100100011222211212221212111121121112121222112221121122111211122112222222111122121111111111", "positions_angstrom": [[1.599, 7.516, 16.617], [7.507, 0.383, 13.884], [9.562, 9.841, 6.536], [8.664, 8.292, 14.501], [8.583, 8.67, 5.928], [10.004, 2.436, 11.985], [1.872, 3.022, 14.269], [3.155, 3.699, 8.092], [9.185, 4.072, 5.832], [1.551, 5.852, 12.409], [2.549, 10.254, 10.285], [0.318, 9.5, 11.397], [7.72, 7.657, 9.738], [2.905, 9.26, 7.824], [4.043, 8.126, 9.883], [3.9, 3.198, 12.482], [2.721, 8.91, 9.384], [1.441, 1.63, 7.527], [7.373, 2.01, 6.011], [2.531, 6.176, 7.541], [7.741, 3.559, 6.463], [5.068, 5.57, 7.821], [2.299, 7.861, 5.601], [6.284, 1.317, 8.283], [1.754, 10.318, 11.702], [0.734, 2.917, 9.682], [9.361, 7.654, 9.897], [1.948, 1.393, 12.25], [4.858, 5.055, 14.091], [8.574, 0.166, 7.553], [5.29, 3.791, 13.092], [7.752, 3.458, 8.118], [4.125, 6.876, 10.91], [7.221, 2.356, 9.147], [2.277, 2.961, 12.688], [6.09, 5.657, 15.032], [7.122, 0.737, 7.026], [2.515, 6.272, 5.924], [0.587, 4.054, 7.547], [2.385, 9.482, 12.932], [0.275, 6.639, 16.143], [3.806, 5.555, 9.968], [2.121, 0.061, 5.623], [1.067, 1.28, 5.958], [7.189, 4.62, 10.69], [4.037, 5.784, 5.447], [10.129, 0.573, 5.624], [1.453, 7.927, 9.693], [3.575, 5.255, 8.376], [0.416, 9.106, 7.048], [5.859, 1.697, 16.842], [7.108, 8.424, 6.627], [6.345, 3.333, 10.072], [5.492, 5.781, 6.261], [1.964, 9.177, 6.498], [7.212, 8.745, 10.774], [5.19, 7.214, 12.07], [1.657, 3.068, 8.263], [7.347, 8.009, 8.187], [9.748, 2.862, 10.486], [7.12, 6.131, 10.087], [6.373, 9.893, 6.468], [2.816, 6.754, 11.912], [0.291, 6.761, 11.872], [0.192, 7.996, 10.722], [0.985, 2.749, 5.249], [1.237, 5.369, 5.376], [8.596, 1.827, 9.845], [6.233, 7.219, 5.995], [6.572, 4.59, 5.935], [0.334, 4.105, 5.946], [6.392, 4.508, 12.118], [8.794, 4.257, 10.655], [2.615, 7.565, 20.631], [0.852, 2.631, 22.446], [4.364, 6.451, 20.918], [6.11, 5.044, 20.432], [0.897, 5.871, 18.803], [4.332, 0.857, 18.748], [7.868, -0.176, 22.383], [7.135, 7.928, 16.996], [4.36, 2.635, 22.444], [0.859, -0.178, 22.389], [4.358, 1.2, 20.92], [10.121, 0.662, 14.082], [0.864, 6.448, 20.924], [10.447, 9.687, 18.339], [7.856, 2.634, 22.442], [7.908, 1.055, 18.771], [7.485, 5.469, 14.218], [5.88, 7.268, 15.252], [1.326, 8.322, 17.992], [9.606, 3.784, 22.019], [8.805, 8.858, 17.627], [6.203, 4.8, 18.413], [2.602, -0.212, 20.434], [9.502, 5.491, 18.155], [10.88, 1.184, 18.648], [5.76, 0.772, 14.938], [2.606, 3.783, 22.02], [2.88, 5.092, 18.374], [6.108, 2.316, 20.624], [1.3, 4.551, 15.535], [4.357, 5.075, 22.386], [0.854, 1.198, 20.917], [4.37, 7.883, 22.446], [9.294, 2.311, 17.854], [2.192, 8.552, 15.529], [6.109, 3.785, 22.014], [7.864, 7.884, 22.444], [6.115, 7.568, 20.623], [9.204, 6.337, 14.79], [2.489, 3.58, 16.949], [9.607, 5.044, 20.439], [3.985, 2.159, 17.296], [6.064, 2.619, 13.923], [9.617, 9.036, 22.015], [9.618, 7.566, 20.631], [10.037, 4.506, 14.481], [5.046, 9.653, 13.963], [6.902, 9.938, 16.234], [0.869, 7.881, 22.452], [10.666, 10.238, 16.459], [6.18, 0.104, 18.26], [8.947, 10.242, 15.352], [7.859, 1.2, 20.913], [6.117, 9.033, 22.014], [8.722, 1.732, 16.095], [2.595, 6.182, 16.627], [6.112, -0.209, 20.432], [7.855, 5.076, 22.391], [7.864, 6.451, 20.919], [4.361, -0.176, 22.388], [2.605, 2.312, 20.634], [9.613, -0.209, 20.428], [2.6, 5.04, 20.436], [1.792, 5.942, 14.009], [5.84, 8.68, 18.174], [4.503, 3.666, 18.535], [4.484, 6.172, 18.778], [0.858, 5.073, 22.396], [2.616, 9.033, 22.02], [7.628, 6.432, 18.769], [9.606, 2.318, 20.626], [3.73, 1.167, 15.555], [1.615, 4.295, 11.955], [6.873, 8.774, 12.924], [3.692, 7.732, 13.984], [8.09, 3.891, 18.39], [8.785, 2.56, 13.786], [8.36, 6.232, 16.528], [5.963, 4.918, 16.453], [1.773, 0.286, 14.738], [10.349, 3.977, 17.11]]}, "notes_on_the_results": {"known_limit": "Where our DFT code holds a lanthanide's 4f shell in the core, it uses pslibrary's PAW files with an added f projector. That projector was set by agreement with VASP, so a repeat in VASP isn't wholly independent. "}, "run_times": ["melt and quench of 2 cells with the learned potential PET-MAD, 64 runs (154 atoms): 2,827 to 5,290 s each on 4 vCPUs (AMD EPYC).", "r²SCAN relaxation in our DFT code, 128 runs (154 atoms): 116 to 854 s each on 16 vCPUs (AMD EPYC, Intel Xeon).", "HSE06 single point in our DFT code, 4 runs (154 atoms): 492 to 603 s each on 16 vCPUs (AMD EPYC)."]}